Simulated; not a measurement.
{"formula": "C20H28Ag2N4O10S2", "space_group": "P-1", "property": "refractive index and optical absorption", "method": {"name": "r²SCAN+rVV10 by independent particles, moved to HSE06's gap, without excitons, local fields, phonons or spin–orbit coupling", "program": "dft", "known_error": "In our tests on 54 crystals with direct gaps over 1.2 eV, it missed the refractive index measured below the gap by 3% on average, while Abbe numbers were about a quarter too high, and absorption near the edge was often only half the measured."}, "notes": ["Local fields would lower the index and the absorption most for light polarised perpendicular to its chains.", "The onsets share the error of HSE06's gap. In our tests on 80 compounds of Cu or Ag, HSE06 missed the measured gap by 0.35 eV on average, and was usually too narrow.", "The remaining notes are on the crystal's structure and ground state.", "r²SCAN+rVV10 puts Cu's and Ag's filled d levels too high, so such a compound's gap is typically 0.6 to 1.1 eV too narrow, and can close."], "structure": {"cell": {"a": 5.011, "b": 10.451, "c": 12.546, "alpha": 81.46, "beta": 77.85, "gamma": 80.76}, "sites": [["Ag", "2i", 0.2087, 0.4081, 0.3545], ["C", "2i", -0.006, 0.1664, 0.5728], ["C", "2i", 0.0675, 0.6413, 0.0336], ["C", "2i", 0.1689, 0.5557, 0.1158], ["C", "2i", 0.1618, 0.3528, 0.7491], ["C", "2i", 0.1616, 0.2683, 0.9372], ["C", "2i", 0.2553, 0.0809, 0.5351], ["C", "2i", 0.2788, 0.3533, 0.6289], ["C", "2i", 0.2785, 0.2654, 0.8267], ["C", "2i", 0.3582, 0.0755, 0.4232], ["C", "2i", 0.3993, 0.0048, 0.6114], ["O", "2i", 0.0134, 0.774, 0.7744], ["O", "2i", 0.1984, 0.9578, 0.1189], ["O", "2i", 0.2805, 0.6755, 0.642], ["O", "2i", 0.3518, 0.9189, 0.8981], ["O", "2i", 0.441, 0.7015, 0.7838], ["N", "2i", 0.0576, 0.5582, 0.2221], ["N", "2i", 0.24, 0.7181, 0.7335], ["H", "2i", 0.0874, 0.8581, 0.3398], ["H", "2i", 0.0119, 0.0042, 0.1245], ["H", "2i", 0.1624, 0.8399, 0.4743], ["H", "2i", 0.1663, 0.6372, 0.9485], ["H", "2i", 0.2403, 0.9287, 0.0458], ["H", "2i", 0.2462, 0.2004, 0.9997], ["H", "2i", 0.2461, 0.1327, 0.3629], ["H", "2i", 0.3439, 0.4812, 0.0974], ["H", "2i", 0.3205, 0.0083, 0.6987], ["H", "2i", 0.3559, 0.4461, 0.5955], ["H", "2i", 0.3918, 0.8377, 0.8644], ["H", "2i", 0.4476, 0.2744, 0.6135], ["H", "2i", 0.4583, 0.1961, 0.8013], ["H", "2i", 0.5255, 0.9572, 0.8825], ["S", "2i", 0.0227, 0.3413, 0.5493]], "relaxed_in": "r²SCAN+rVV10", "starting_structure": "a measured one from the Crystallography Open Database"}, "values": {"refractive_index_at_long_wavelengths": 1.77, "electronic_permittivity": 3.15, "refractive_index_at_589_nm": 1.82, "refractive_index_at_589_nm_by_polarisation": {"at 39° from b": 1.63, "at 30° from c": 1.88, "at 55° from b": 1.92}, "birefringence_at_long_wavelengths": 0.258, "birefringence_at_589_nm": 0.289, "abbe_number": 26, "onset_of_direct_absorption_at_1_per_μm_eV": 4.11, "onset_above_band_gap_eV": 0.44, "onset_of_direct_absorption_at_10_per_μm_eV": 4.99, "direct_absorption_at_589_nm_per_μm": 0, "efficiency_of_an_ideal_solar_cell_0.5_μm_thick_by_direct_absorption_percent": 0.0}, "ground_state": {"method": "r²SCAN+rVV10", "program": "dft", "energy_above_hull_meV_per_atom": 299, "magnetic_order": "none"}, "notes_on_the_results": {"notes": ["Every transition is moved up by 1.05 eV, which makes the least direct gap 3.89 eV, as in HSE06. The band gap in HSE06 is 3.66 eV, and without phonons nothing is absorbed between the two.", "The transition across r²SCAN+rVV10's least direct gap, at Γ, is forbidden or nearly so: its Kane energy 2|p|²/m is under 0.01 eV. The first transition at that point whose mean Kane energy is 1 eV or more lies 1.38 eV higher.", "Some polarisation reaches 1 per μm at 4.04 eV, and at 4.40 eV all of them do, a spread of 0.36 eV. The first polarisation lies at 21° from b and the last at 46° from a, 77° apart.", "Up to 11 eV, the mean ε₂, smoothed by 0.1 eV, has a peak of 3.8 at 6.6 eV.", "The remaining notes are on the crystal's structure and ground state.", "Its volume ends 7% smaller than in the measured structure from which it began. The calculation leaves out thermal and zero-point expansion."]}, "run_times": {"this_property": ["HSE06 single point with band energies (66 atoms, 20 k-points, bands at 6 k-points): 34 s on 32 vCPUs (AMD EPYC).", "r²SCAN+rVV10 single point with independent-particle optics (66 atoms, 36 k-points, 274 bands, k·p interpolation between the k-points): 72 s on 16 vCPUs (AMD EPYC).", "r²SCAN+rVV10 single point with independent-particle optics (66 atoms, 36 k-points, 1 k-point for the optics, 91 empty bands): 45 s on 16 vCPUs (AMD EPYC).", "Together these used 49 vCPU-minutes."]}}